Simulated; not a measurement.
{"formula": "TaCu3Po4", "space_group": "P-43m", "property": "spin–orbit splittings at the band edges", "method": {"name": "r²SCAN with spin–orbit coupling", "program": "dft", "known_error": "In our tests on 11 semiconductors with no atom heavier than tellurium, r²SCAN's split-off energies were typically 5% under the measured ones (in Carrier and Wei, arXiv:cond-mat/0403409), while its gaps are usually too narrow, and its spin splittings have had only one test against measurement (Sakano et al., arXiv:1205.3005)."}, "notes": ["The bands, and so the gap, were made self-consistent with spin–orbit coupling, with no atom moved.", "Coordinates of k are in the reciprocal axes of the conventional cell.", "The remaining notes are on the crystal's structure and ground state.", "Nearly all the compounds of Po from which the hull is built are copies of like elements' compounds, so a missing competing phase is likelier than usual.", "Without spin–orbit coupling, the gap in r²SCAN+rVV10 of a compound of Pb, Bi or Po can be far wider than the real one, as it is in PbTe and Bi₂Te₃.", "With spin–orbit coupling a gap in r²SCAN+rVV10 is usually too narrow, so it needn't be nearer the real one than the gap without."], "structure": {"cell": {"a": 6.031}, "sites": [["Ta", "1a", 0, 0, 0], ["Cu", "3d", 0.5, 0, 0], ["Po", "4e", 0.2633, 0.2633, 0.2633]], "relaxed_in": "r²SCAN+rVV10", "starting_structure": "a guess, made by putting other elements into another crystal's structure, with its cell estimated from like compounds, by learned potentials and a fit to DFT's volumes"}, "values": {"r²SCAN_gap_without_the_coupling_eV": 0.99, "r²SCAN_gap_with_the_coupling_eV": 0.71, "valence_top_at": "near k = (0.49, 0.49, 0.49)", "conduction_bottom_at": "Γ", "valence_spin_splitting_meV": 3, "conduction_spin_splitting_meV": 0, "conduction_spin_splitting_coefficient_α_eV_Å": "under 0.05"}, "ground_state": {"method": "r²SCAN+rVV10", "program": "dft", "energy_above_hull_meV_per_atom": 14, "magnetic_order": "none"}, "notes_on_the_results": {"notes": ["Without the coupling, the valence edge at R is a threefold level. With it, the second pair of levels there lies under 1 meV lower than the first, and the third 927 meV lower. The closest fit to one threefold level has a split-off energy of 927 meV. That doesn't count as a value, since without the coupling another level lies 1.58 eV lower, and the coupling here may be strong enough to mingle the two.", "Without the coupling, the conduction edge isn't a threefold level that lies clear of the other bands, so it gets no split-off energy.", "Spins at the valence edge: the band's two branches lie 2.6 meV apart. The edge lies 0.011 Å⁻¹ from R, where time reversal makes them meet, and 1.7 meV higher than the band there. At R the level is fourfold, or nearly, so no one linear coefficient describes it. In the directions that were tried, a step of 0.004 Å⁻¹ parts the two levels nearest the gap as an α of up to 0.11 eV Å would, which doesn't count.", "Spins at the conduction edge: the band's two branches lie within 1 meV of each other. Near Γ they have no splitting that is linear in k, or one with a coefficient under 0.05 eV Å."]}, "run_times": {"this_property": ["r²SCAN single point, 2 runs (8 atoms): 12 s (54 k-points) and 21 s (256 k-points) on 4 vCPUs (Intel Xeon).", "r²SCAN single point with band energies, 2 runs (8 atoms, 5×5×5 k-mesh): 34 s (bands at 36 k-points) and 39 s (bands at 33 k-points) on 4 vCPUs (Intel Xeon).", "r²SCAN+SOC single point with band energies (8 atoms, 5×5×5 k-mesh, with a search for the band edges over many further k-points): 3.8 min on 16 vCPUs (Intel Xeon).", "Together these used 68 vCPU-minutes."]}}